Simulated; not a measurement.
{"formula": "Cu4Si", "space_group": "Imma", "property": "band gap", "method": {"name": "HSE06, without phonons or spin–orbit coupling", "program": "dft", "known_error": "In our tests HSE06 closed several narrow gaps, of up to 0.3 eV, and an optical one of 0.75 eV. A zero can also be false where the real crystal has a lower symmetry."}, "structure": {"cell": {"a": 3.858, "b": 4.93, "c": 12.309}, "sites": [["Cu", "4a", 0, 0, 0], ["Cu", "4e", 0, 0.25, 0.3974], ["Cu", "8h", 0, 0, 0.8051], ["Si", "4e", 0, 0.25, 0.6092]], "relaxed_in": "r²SCAN", "starting_structure": "a calculated one from the Alexandria database"}, "values": {"band_gap_eV": 0.0}, "ground_state": {"method": "r²SCAN", "program": "dft", "energy_above_hull_meV_per_atom": 88, "band_gap_eV": 0.0, "magnetic_order": "none"}, "notes_on_the_results": {"notes": ["The remaining notes are on the crystal's structure and ground state.", "The crystal lies 88 meV per atom above another structure of this formula, one from our own calculations in space group P2_13."]}, "run_times": {"this_property": ["HSE06 single point with band energies (10 atoms, 144 k-points, bands at 8 k-points): 16 s on 16 vCPUs (AMD EPYC)."]}}